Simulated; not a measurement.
{"formula": "AgHgTeI", "space_group": "R3m", "property": "Bader charges", "method": {"name": "r²SCAN+rVV10, with Bader's analysis of the density", "program": "our DFT code", "known_error": "In our tests on over 100 crystals, our DFT code's and VASP's mean charges of an element differed by 0.01 e in the median, and by about 0.3 e at most, in perchlorates, where our DFT code's match a calculation with all the electrons."}, "notes": ["A Bader charge is not an oxidation state: in a salt it's usually smaller, and in an alloy it also counts how the atoms share the space.", "Our own script averages the atoms' charges, and gives any maximum of the density on a bond between two like atoms of a non-metal or metalloid to those atoms.", "The values leave out spin–orbit coupling.", "The remaining notes are on the crystal's structure and ground state.", "r²SCAN+rVV10 puts Cu's and Ag's filled d levels too high, so such a compound's gap is typically 0.6 to 1.1 eV too narrow, and can close.", "With spin–orbit coupling a gap in r²SCAN+rVV10 is usually too narrow, so it needn't be nearer the real one than the gap without."], "values": {"mean_charges_e": {"Ag": 0.28, "Hg": 0.21, "Te": -0.15, "I": -0.34}, "mean_basin_volumes_Å3": {"Ag": 25.9, "Hg": 30.0, "Te": 39.1, "I": 44.6}}, "structure": {"cell": {"a": 4.625, "c": 22.645}, "sites": [["Ag", "3a", 0, 0, 0], ["Hg", "3a", 0, 0, 0.487], ["Te", "3a", 0, 0, 0.1207], ["I", "3a", 0, 0, 0.621]], "relaxed_in": "r²SCAN+rVV10", "starting_structure": "a calculated one from the Alexandria database"}, "ground_state": {"method": "r²SCAN+rVV10", "program": "our DFT code", "energy_above_hull_meV_per_atom": 40, "magnetic_order": "none"}, "run_times": {"this_property": ["Our DFT code, r²SCAN+rVV10 single point with Bader charges (4 atoms, 256 k-points): 12 s on 4 vCPUs (AMD EPYC)."]}}